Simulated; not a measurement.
{"formula": "Ba2Ta6O15(TeO3)2", "space_group": "C2/m", "property": "refractive index and optical absorption", "method": {"name": "r²SCAN by independent particles, moved to HSE06's gap, without excitons, local fields, phonons or spin–orbit coupling", "program": "dft", "known_error": "In our tests on 54 crystals with direct gaps over 1.2 eV, it missed the refractive index measured below the gap by 3% on average, while Abbe numbers were about a quarter too high, and absorption near the edge was often only half the measured."}, "notes": ["If p, d or f levels of Te form a band edge, spin–orbit coupling mixes them, which can brighten a weak or forbidden transition, though not one that parity forbids, and can shrink the spread between polarisations.", "The onsets share the error of HSE06's gap. In our tests on 35 oxides of early transition metals to which it gave over 4 eV, HSE06's gap was always wider than the measured one, mostly an edge of absorption, by 1.0 eV on average.", "Coordinates of k are in the reciprocal axes of the conventional cell.", "The remaining notes are on the crystal's structure and ground state.", "In a wide-gap oxide of Ti, V, Nb, Ta, Mo or W, the gap in r²SCAN is typically 0 to 15% below the measured edge of absorption, by our tests."], "values": {"refractive_index_at_long_wavelengths": 2.04, "electronic_permittivity": 4.17, "refractive_index_at_589_nm": 2.09, "refractive_index_at_589_nm_by_polarisation": {"along c": 2.03, "perpendicular to the bc plane": 2.11, "along b": 2.13}, "birefringence_at_long_wavelengths": 0.084, "birefringence_at_589_nm": 0.094, "abbe_number": 29, "onset_of_direct_absorption_at_1_per_μm_eV": 4.81, "onset_above_band_gap_eV": 0.41, "onset_of_direct_absorption_at_10_per_μm_eV": 5.17, "direct_absorption_at_589_nm_per_μm": 0, "efficiency_of_an_ideal_solar_cell_0.5_μm_thick_by_direct_absorption_percent": 0.0}, "structure": {"cell": {"a": 16.751, "b": 5.694, "c": 9.613, "beta": 96.77}, "sites": [["Ba", "4i", 0.1372, 0, 0.5283], ["Ta", "4i", 0.0996, 0, 0.9192], ["Ta", "4i", 0.3236, 0, 0.8264], ["Ta", "4i", 0.4793, 0, 0.3355], ["Te", "4i", 0.2748, 0, 0.2481], ["O", "2a", 0, 0, 0], ["O", "4h", 0, 0.2791, 0.5], ["O", "4i", 0.2093, 0, 0.8479], ["O", "4i", 0.358, 0, 0.3975], ["O", "4i", 0.4181, 0, 0.721], ["O", "8j", 0.066, 0.2412, 0.7792], ["O", "8j", 0.1454, 0.2487, 0.0536], ["O", "8j", 0.218, 0.2404, 0.3307]], "relaxed_in": "r²SCAN", "starting_structure": "a measured one from the Crystallography Open Database"}, "ground_state": {"method": "r²SCAN", "program": "dft", "energy_above_hull_meV_per_atom": 0, "magnetic_order": "none"}, "notes_on_the_results": {"notes": ["Every transition is moved up by 1.02 eV, which makes the least direct gap 4.46 eV, as in HSE06. The band gap in HSE06 is 4.40 eV, and without phonons nothing is absorbed between the two.", "The transition across r²SCAN's least direct gap, at the zone-boundary point k = (1, 0, −0.5), is forbidden or nearly so: its Kane energy 2|p|²/m is under 0.01 eV. The first transition at that point whose mean Kane energy is 1 eV or more lies 0.65 eV higher.", "Direct absorption that is under 1 per μm, but can still matter in a thick piece, begins at the least direct gap of 4.46 eV.", "Some polarisation reaches 1 per μm at 4.78 eV, and at 5.00 eV all of them do, a spread of 0.22 eV. The first polarisation lies along b and the last along c, 90° apart.", "Up to 11 eV, the mean ε₂, smoothed, has a peak of 6.6 at 6.8 eV.", "Spin–orbit coupling, which is left out, narrows the band gap by 0.08 eV, but hardly changes the least direct one."]}, "run_times": {"this_property": ["HSE06 single point with band energies (31 atoms, 12 k-points, bands at 5 k-points): 43 s on 16 vCPUs (Intel Xeon).", "r²SCAN single point with independent-particle optics, 2 runs (31 atoms, 45 k-points): 16 s (1 k-point for the optics, 90 empty bands) and 7.3 min (136 empty bands) on 16 vCPUs.", "Together these used 2.2 vCPU-hours."]}}